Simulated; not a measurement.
{"formula": "TiSi", "space_group": "Pnma", "property": "dilute substitutional solute", "of": {"solute": "Al"}, "method": {"name": "r²SCAN supercell, relaxed in a fixed cell and corrected for its strain", "program": "dft", "known_error": "In pure non-magnetic metals, plain r²SCAN missed 22 measured heats of solution by 0.13 eV on average and up to 0.5, 32 changes of volume by 0.6 Å³ and up to 3.8, with transition metals' the worst, and 18 bindings with a vacancy by 0.07 eV and up to 0.2, and all three heats at saturation were 0.3 to 0.7 eV too high; no compound was checked."}, "notes": ["One atom of Al took the place of one of Si or Ti in a supercell of 64 atoms that repeats every 10.0 Å, and the atoms were relaxed in the fixed cell. Each of two unlike sites was calculated.", "No site between the atoms was calculated. Each relaxation kept its starting symmetry, so a lower form with less would have been missed. Zero-point motion and the entropy of vibrations are left out."], "values": {"replaces": "Si", "heat_of_solution_from_its_element_eV": 0.3, "chemical_potential_of_the_replaced_atom_for_that_heat_from_its_element_eV": -0.59, "heat_of_solution_at_saturation_eV": 0.55, "change_of_volume_Å3_per_solute_atom": 3.9}, "structure": {"cell": {"a": 6.508, "b": 3.631, "c": 4.99}, "sites": [["Ti", "4c", 0.1759, 0.25, 0.1284], ["Si", "4c", 0.044, 0.25, 0.6448]], "relaxed_in": "r²SCAN", "starting_structure": "a calculated one from the Materials Project"}, "ground_state": {"method": "r²SCAN", "program": "dft", "energy_above_hull_meV_per_atom": 0, "magnetic_order": "none"}, "notes_on_the_results": {"notes": ["Its heat of solution on Si is 0.30 eV, counted from fcc Al (space group Fm-3m). That is for the growth of the host that favours the solute most, with a chemical potential, counted from the element at 0 K, of −0.59 eV for Si, in equilibrium with solid Ti₅Si₄ from the Materials Project. It would be 1.35 eV on Ti, in the growth that favours each. At saturation the heat on Si is 0.55 eV, with chemical potentials, counted from the elements at 0 K, of −0.25 eV for Al and −0.59 eV for Si, in equilibrium with solid Ti₅Si₄ from the Materials Project and solid TiAl₃. The higher that is, the less dissolves.", "Relaxing moves the nearest atoms: 2 Si by 0.01 Å inwards on average; 7 Ti by 0.05 Å outwards on average. By the cell's stress and the host's bulk modulus, each atom of Al would swell the crystal by 3.9 Å³, or 26% of a mean atom's volume. No moment was put on the solute."]}, "run_times": {"this_property": ["Choice of a supercell: 2 s on 16 vCPUs (Intel Xeon).", "r²SCAN single point, 3 runs (8 atoms, 1,152 k-points): 18 to 19 s each on 4 vCPUs (AMD EPYC), summing to 55 s.", "r²SCAN single point, 4 runs (64 atoms): from 59 s (3×3×3 k-mesh, spin-polarised) to 2.7 min (144 k-points) on 16 vCPUs (AMD EPYC), summing to 7.0 min.", "r²SCAN relaxation in a fixed cell, 4 runs (64 atoms, 3×3×3 k-mesh): from 46 s to 2.8 min (both of those: 4 steps) on 16 vCPUs, summing to 5.6 min.", "Together these used 3.4 vCPU-hours.", "Its runs, timed or not, include those on the perfect crystal, but not any shared ones behind its elements' energies and its competing phases."]}}